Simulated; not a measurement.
{"formula": "Lu3AlO6", "space_group": "R-3", "property": "surface energy and band edges", "of": {"face": "(2 1 -3 4)", "termination": "LuO, with LuO2 at 0.12 Å beneath it as cut"}, "method": {"name": "r²SCAN on a slab, with HSE06 for the band edges that are marked so", "program": "dft", "known_error": "In our tests on ten faces, ionisation energies were on average 0.4 eV off in HSE06 and 0.8 in r²SCAN, and up to 1.1 and 1.7 too low (MgO), and seven faces' affinities 0.3 and 0.4 eV off on average, and up to 0.9 and 1.2; the surface energy is untested."}, "notes": ["The band edges are the crystal's own, and leave out the face's states in the gap.", "The cut breaks 12.7 Lu–O (2.16 to 2.28 Å) and 3.2 Al–O (1.93 to 1.96 Å) bonds per nm², for the two new faces together.", "The slab is bare and stoichiometric. A learned potential (PET-OMat) chose its cut and starting positions, from which r²SCAN relaxed it, with its middle held. A reconstruction may have been missed.", "The remaining notes are on the crystal's structure and ground state.", "The gap in r²SCAN is typically 20 to 30% too narrow, by our tests."], "values": {"surface_energy_J_per_m2": 1.5, "ionisation_energy_eV": 5.49, "electron_affinity_eV": 0.53, "ionisation_energy_hse06_eV": 6.33, "electron_affinity_hse06_eV": 0.2, "gap_at_face_eV": 2.89, "filled_surface_states_above_valence_top_eV": 0.74, "empty_surface_states_below_conduction_bottom_eV": 1.33, "tensile_surface_stress_averaged_over_directions_N_per_m": 0.3, "outer_atoms_move_out_from_slab_middle_A": {"O": -0.07, "Lu": -0.28}}, "structure": {"cell": {"a": 9.06, "c": 10.428}, "sites": [["Lu", "18f", 0.0418, 0.2679, 0.2034], ["Al", "3a", 0, 0, 0], ["Al", "3b", 0, 0, 0.5], ["O", "18f", 0.0274, 0.1818, 0.8888], ["O", "18f", 0.0272, 0.1975, 0.4028]], "relaxed_in": "r²SCAN", "starting_structure": "a calculated one from the Materials Project", "slab": {"atoms": 180, "thickness_A": 17.6, "surface_cell": {"a": 6.28, "b": 20.1, "gamma": 88.6}}}, "ground_state": {"method": "r²SCAN", "program": "dft", "energy_above_hull_meV_per_atom": 33, "magnetic_order": "none"}, "run_times": {"this_property": ["The learned potential PET-OMat, first guess at the structure, which DFT may not use (20 atoms): 10 s on 4 vCPUs (AMD EPYC).", "The learned potential PET-OMat, screening and relaxations of candidate slabs, 5 runs: from 2.6 min (at most 128 atoms, 1 face) to 8.1 min (at most 200 atoms, 1 face) on 16 vCPUs (AMD EPYC), summing to 25 min.", "r²SCAN relaxation in a fixed cell, 2 runs (cell with vacuum): 66 s (80 atoms, 4 k-points, 6 steps) and 85 s (120 atoms, 3 k-points, 7 steps) on 16 vCPUs.", "r²SCAN relaxation in a fixed cell (120 atoms, 4 k-points, cell with vacuum, 6 steps): 7 s on one H100 GPU.", "r²SCAN single point, 5 runs: from 10 s (40 atoms, 36 k-points) to 1.9 min (120 atoms, 6 k-points, cell with vacuum) on 16 vCPUs (AMD EPYC), summing to 4.2 min.", "r²SCAN single point (20 atoms, 52 k-points): 20 s on 4 vCPUs (Intel Xeon 6975P-C).", "r²SCAN relaxation in a fixed cell, 3 runs (cell with vacuum): from 88 s (120 atoms, 4 k-points, 6 steps) to 4.3 min (200 atoms, 4 k-points, 5 steps) on 16 vCPUs (AMD EPYC), summing to 8.2 min.", "r²SCAN single point, 9 runs: from 26 s (80 atoms, 4 k-points, cell with vacuum) to 6.3 min (200 atoms, 6 k-points, cell with vacuum) on 16 vCPUs (AMD EPYC), summing to 19 min.", "r²SCAN single point (200 atoms, 35 k-points, cell with vacuum): 49 min on 32 vCPUs (AMD EPYC).", "r²SCAN single point with band energies, 3 runs (cell with vacuum): from 4.0 min (180 atoms, 4 k-points, bands at 11 k-points) to 11 min (200 atoms, 6 k-points, bands at 17 k-points) on 16 vCPUs (AMD EPYC), summing to 19 min.", "r²SCAN single point with band energies, 2 runs (20 atoms, bands at 1 k-point): 9 s (3×3×3 k-mesh) and 9 s (32 k-points) on 4 vCPUs (AMD EPYC).", "HSE06 single point with band energies (20 atoms, 3×3×3 k-mesh, bands at 2 k-points): 24 s on 16 vCPUs (AMD EPYC).", "HSE06 single point, 3 runs (cell with vacuum): from 2.7 min to 3.5 min (both of those: 120 atoms, 2 k-points) on 16 vCPUs (AMD EPYC), summing to 9.0 min.", "Together these used 50 vCPU-hours and 7 s of an H100.", "These runs were for 3 cuts of its faces together."]}}